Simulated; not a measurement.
{"formula": "LaCrAsO", "space_group": "P4/nmm", "property": "electric field gradients and quadrupole couplings", "method": {"name": "r²SCAN", "program": "dft", "known_error": "In our tests on 74 crystals, none a known magnet or with a U, 83 quadrupole couplings lay typically 10% from the measured ones, but small ones can be far off, and in four salts with nearly degenerate d orbitals Fe's Mössbauer splittings were mostly 1.6 to 3 times too large."}, "notes": ["The gradients are for atoms at rest. Vzz is the tensor's principal value of largest size. A coupling is the size of eQVzz/h, for the isotope's tabulated quadrupole moment Q (Stone, IAEA, INDC(NDS)-0833, 2021).", "The gradients are those of the magnetic state, whose order, uneven filling of the orbitals or slight distortion can give a site a gradient or an asymmetry that the structure's symmetry forbids. Where it makes a site's atoms differ, the largest is given. An NQR line leaves out the hyperfine field of that order, which would split it.", "The remaining notes are on the crystal's structure and ground state.", "r²SCAN can give a metal moments that are too large, or that the real one lacks, and can choose the wrong order."], "caution": "Some of these results are doubtful; see the notes after them.", "values": {"sites": {"La": {"Vzz_1e21_V_per_m2": 5.55, "asymmetry": 0.0, "isotope": "139La", "quadrupole_coupling_size_MHz": 27.6, "highest_NQR_line_MHz": 5.92}, "Cr": {"Vzz_1e21_V_per_m2": 1.54, "asymmetry": 0.0, "isotope": "53Cr", "quadrupole_coupling_size_MHz": 5.6, "highest_NQR_line_MHz": 2.8}, "As": {"Vzz_1e21_V_per_m2": -0.51, "asymmetry": 0.0, "Vzz_axis": "along c", "isotope": "75As", "quadrupole_coupling_size_MHz": 3.83, "highest_NQR_line_MHz": 1.91}, "O": {"Vzz_1e21_V_per_m2": 0.86, "asymmetry": 0.0, "isotope": "17O", "quadrupole_coupling_size_MHz": 0.535, "highest_NQR_line_MHz": 0.16}}}, "structure": {"origin_choice": 2, "cell": {"a": 4.074, "c": 9.11}, "sites": [["La", "2c", 0.25, 0.25, 0.3658], ["Cr", "2a", 0.75, 0.25, 0], ["As", "2c", 0.25, 0.25, 0.8347], ["O", "2b", 0.75, 0.25, 0.5]], "relaxed_in": "r²SCAN", "starting_structure": "a measured one from the Crystallography Open Database"}, "ground_state": {"method": "r²SCAN", "program": "dft", "energy_above_hull_meV_per_atom": 0, "magnetic_order": "antiferromagnetic"}, "notes_on_the_results": {"notes": ["At As, a coarser mesh of k-points changes the gradient by 14%.", "By Löwdin's projections, As's p orbital along the axis of Vzz holds 1.34 electrons, and the two across it 1.35 each on average. These counts move charge from anions to cations, so they compare only between sites with like neighbours, and to about 0.03 electron. So small an imbalance says little about the gradient.", "At La, Cr and O, a coarser mesh of k-points may change the gradient by up to a quarter, or by 0.04 × 10²¹ V/m² where it is small."]}, "run_times": {"this_property": ["r²SCAN single point with electric field gradients, 2 runs (16 atoms, spin-polarised): 34 s (676 k-points) and 48 s (288 k-points) on 16 vCPUs (AMD EPYC).", "r²SCAN single point (16 atoms, 288 k-points, spin-polarised): 22 s on 16 vCPUs (AMD EPYC).", "Together these used 28 vCPU-minutes."]}}